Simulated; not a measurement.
{"formula": "K2Cu2ThSe4", "space_group": "C2/m", "property": "Bader charges", "method": {"name": "r²SCAN+rVV10, with Bader's analysis of the density", "program": "our DFT code", "known_error": "In our tests on over 100 crystals, our DFT code's and VASP's mean charges of an element differed by 0.01 e in the median, and by about 0.3 e at most, in perchlorates, where our DFT code's match a calculation with all the electrons."}, "notes": ["Sites are numbered by element in the order of the structure's list, and are given only where an element's atoms differ by 0.05 e or more.", "A Bader charge is not an oxidation state: in a salt it's usually smaller, and in an alloy it also counts how the atoms share the space.", "Our own script averages the atoms' charges, and gives any maximum of the density on a bond between two like atoms of a non-metal or metalloid to those atoms.", "The values leave out spin–orbit coupling.", "The remaining notes are on the crystal's structure and ground state.", "r²SCAN+rVV10 puts Cu's and Ag's filled d levels too high, so such a compound's gap is typically 0.6 to 1.1 eV too narrow, and can close."], "values": {"mean_charges_e": {"K": 0.8, "Cu": 0.34, "Th": 2.18, "Se": -1.11}, "charges_of_unlike_sites_e": {"Se1": -1.06, "Se2": -1.17}, "mean_basin_volumes_Å3": {"K": 21.3, "Cu": 14.6, "Th": 21.3, "Se": 33.6}}, "structure": {"cell": {"a": 14.96, "b": 4.127, "c": 7.835, "beta": 109.89}, "sites": [["K", "4i", 0.1371, 0, 0.564], ["Cu", "4i", 0.3181, 0, 0.0091], ["Th", "2a", 0, 0, 0], ["Se", "4i", 0.2041, 0, 0.1825], ["Se", "4i", 0.4775, 0, 0.2447]], "relaxed_in": "r²SCAN+rVV10", "starting_structure": "a calculated one, made by putting other elements into a structure from the Materials Project or the Crystallography Open Database and relaxing it with the learned potential PET-OMat"}, "ground_state": {"method": "r²SCAN+rVV10", "program": "our DFT code", "energy_above_hull_meV_per_atom": 1, "magnetic_order": "none"}, "run_times": {"this_property": ["Our DFT code, r²SCAN+rVV10 single point with Bader charges (9 atoms, 200 k-points): 8 s on 16 vCPUs (AMD EPYC)."]}}